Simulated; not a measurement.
{"step": "H in the O vacancy → the vacancy + H on a nearby anion, in a cell of charge +1", "site": "a vacancy of O", "place": "0.8 Å into the amorphous InGaZnO₄ from interface 1, amorphous InGaZnO₄ under amorphous SiO₂", "stack": "amorphous SiO₂ on amorphous InGaZnO₄", "series": ["the reactions of one O vacancy (at O176, a vacancy of O) in a stack of amorphous SiO₂ on amorphous InGaZnO₄, by the reagent", "the step H in the O vacancy → the vacancy + H on a nearby anion, in a cell of charge +1, at the O vacancy of amorphous SiO₂ in a stack of amorphous SiO₂ on amorphous InGaZnO₄, by its depth at interface 1, amorphous InGaZnO₄ under amorphous SiO₂"], "model": "The clean cell has 245 atoms and is 11.0 × 11.0 Å in the plane. It repeats 14 Å of amorphous InGaZnO₄ and 12 Å of amorphous SiO₂, with no vacuum. The periodic stack has 14 Å of amorphous InGaZnO₄ and 12 Å of amorphous SiO₂, with two abrupt interfaces and no hydrogen. Both glasses were melted and quenched together, with walls to keep their cations from mixing, on the learned potential NEP89, and then annealed on the learned potential PET-MAD, while a restraint kept the layers from polarising along the normal. This one was chosen from 8 that r²SCAN relaxed, by their energies, gaps, built-in fields and odd coordinations. r²SCAN aged it by keeping whichever of 644 local disturbances lowered it, and relaxed its atoms and its period at a fixed area. The disorder of so small a cell leaves a built-in field of about 0.6 V/nm in the amorphous SiO₂, in r²SCAN. It is one model of many possible local structures.", "method": "Plane-wave PAW DFT in our DFT code, with waves that fade out about a cutoff of 510 eV and end at 561, the one k-point (¼, ¼, ¼) and 0.01 eV of Gaussian smearing. A model of springs sketched routes for this step, with its possible partners and the sides from which they meet. A learned potential followed those, and proposed 4 routes. The meta-GGA r²SCAN took a single point at each one's top, and relaxed the ends of the lowest 3, with all atoms free in a fixed lattice. It ran a climbing-image nudged elastic band of five inner images on 1 of them. The screened hybrid HSE06 then relaxed that route's ends and band again. The values in the double range-separated hybrid HISS are single points on HSE06's structures. A charge's periodic images are removed by this study's own solution of Komsa and Pasquarello's model for layered dielectrics. A band edge is the bulk's in the same functional, lined up by the potential in its layer. Every functional's start, top and end were solved with a search for lower electronic states. This is one step at one site of one model, and another mechanism can be lower. The energies have no vibrations, tunnelling or temperature.", "known_errors": "Against 10 measured activation energies of H₂'s reaction with dangling bonds and of the H's loss, with zero-point terms, HSE06 was 0.35 eV off on average (16% of their size). That missed our marks, but beat predicting no change between like cases. The others' mean misses were: HISS 0.36 eV (17%), r²SCAN 0.39 eV (18%). At the Si and Ge of a channel, its barriers counted from H₂ in the gas were on average 0.33 eV too low (21%), and its energies to free an H atom 0.48 eV too high (18%). Some of the measured barriers count from H₂ dissolved in the oxide, which could move that first error by 0.1 eV (6%) either way. Those are all in Si, SiGe, SiC or SiO₂, and no other material's, passivant's or step's energy was checked. In 162 cases drawn at random, a wider search from another seed found a top over 0.1 eV lower in r²SCAN for 11, by up to 1.05 eV (65% of its barrier). In 124 cases, VASP's r²SCAN barrier on the same structures differed by 0.01 eV on average (0.9%).", "notes": ["The two paths differ in whether In28–O223 and In28–O212 change, so some of the functionals' spread may come from that."], "conventions": "The reaction energy is the end's less the start's. Each is this route's own local minimum, with the reactants or the products side by side, and their lowest form can lie well under it. Atoms keep their numbers in the clean stack, but for added ones and the site's own H, which follow those, and z runs across the layers. Each near atom is given in one periodic image, so a bond may cross the cell's edge. An IAO charge is an atom's charge in our DFT code's intrinsic atomic orbitals. This thin cell's gap is wider than the bulk's, so it can hold a carrier on atoms that it would leave in a thick layer.", "bonds_in_HSE06": {"broken": ["Ga9–O231", "In24–O178", "In30–O184", "In30–O244", "Zn49–O61", "Zn53–O123", "Zn54–O108", "Si147–H246"], "formed": ["In25–O184", "In30–Si147", "Zn49–O178", "Zn54–O61", "O178–H246"]}, "barrier_eV": {"HSE06": 2.14, "HISS": 2.42, "r²SCAN": 2.1}, "reverse_barrier_eV": {"HSE06": 0.19, "HISS": 0.22, "r²SCAN": 0.13}, "reaction_energy_eV": {"HSE06": 1.95, "HISS": 2.21, "r²SCAN": 1.97}, "agreement_of_the_functionals": {"spread_of_the_barrier": "0.32 eV, or 15% of HSE06's barrier", "all_give_the_reaction_energy_one_sign": true}, "paths": {"HSE06": {"distance_along_it_angstrom": [0.0, 1.3, 2.34, 3.42, 4.6, 5.81, 6.4], "uncorrected_energy_eV": [0.0, 0.1, 0.35, 0.54, 0.8, 2.12, 1.93], "lengths_angstrom": {"Ga9–O231": [2.19, 2.54, 2.73, 2.72, 2.8, 2.83, 2.77], "Ga11–H246": [2.63, 2.67, 2.75, 2.86, 3.0, 2.45, 2.3], "In24–O178": [2.1, 2.16, 2.33, 2.98, 3.15, 3.47, 3.36], "In25–O184": [2.68, 2.76, 2.6, 2.51, 2.3, 2.23, 2.23], "In30–Si147": [4.31, 4.22, 4.16, 4.13, 3.46, 2.89, 2.74], "In30–O184": [2.2, 2.19, 2.25, 2.27, 2.84, 3.44, 3.56], "In30–O244": [2.47, 2.61, 2.55, 2.51, 3.29, 3.79, 3.87], "Zn49–O61": [2.07, 2.23, 2.49, 2.93, 3.01, 3.06, 3.12], "Zn49–O178": [2.78, 2.26, 2.1, 1.96, 1.94, 2.03, 2.07], "Zn53–O123": [2.24, 2.3, 2.77, 3.09, 3.52, 3.63, 3.52], "Zn54–O61": [3.48, 3.24, 2.56, 2.19, 2.11, 2.08, 2.08], "Zn54–O108": [2.19, 2.16, 2.75, 3.04, 3.08, 3.1, 3.11], "Si147–H246": [1.49, 1.49, 1.49, 1.48, 1.53, 1.91, 2.18], "O178–H246": [2.82, 2.88, 2.82, 2.56, 2.47, 1.25, 1.01]}}, "r²SCAN": {"distance_along_it_angstrom": [0.0, 1.16, 2.08, 3.08, 4.19, 5.29, 5.79], "uncorrected_energy_eV": [0.0, 0.12, 0.23, 0.53, 0.78, 2.08, 1.95], "lengths_angstrom": {"Ga9–O231": [2.18, 2.45, 2.75, 2.72, 2.79, 2.8, 2.76], "Ga11–H246": [2.62, 2.66, 2.74, 2.85, 2.99, 2.44, 2.31], "In24–O178": [2.12, 2.17, 2.22, 2.54, 3.09, 3.41, 3.3], "In25–O184": [2.64, 2.68, 2.57, 2.44, 2.27, 2.22, 2.22], "In28–O212": [2.95, 2.94, 2.82, 2.57, 2.4, 2.39, 2.41], "In28–O223": [2.23, 2.24, 2.3, 2.45, 2.61, 2.59, 2.56], "In30–Si147": [4.27, 4.18, 4.09, 3.99, 3.36, 2.9, 2.76], "In30–O184": [2.21, 2.21, 2.26, 2.31, 2.94, 3.41, 3.54], "In30–O244": [2.49, 2.61, 2.65, 2.69, 3.39, 3.77, 3.86], "Zn49–O61": [2.06, 2.19, 2.43, 2.7, 2.96, 3.01, 3.07], "Zn49–O178": [2.77, 2.3, 2.18, 2.04, 1.95, 2.04, 2.08], "Zn53–O123": [2.25, 2.32, 2.84, 3.2, 3.54, 3.6, 3.54], "Zn54–O61": [3.46, 3.2, 2.68, 2.24, 2.1, 2.09, 2.08], "Zn54–O108": [2.18, 2.16, 2.51, 2.91, 3.0, 3.02, 3.02], "Si147–H246": [1.49, 1.49, 1.5, 1.5, 1.54, 1.92, 2.17], "O178–H246": [2.79, 2.85, 2.84, 2.7, 2.44, 1.24, 1.02]}}}, "hydrogen's_vibrations_in_r²SCAN": {"moving_atoms_with_all_others_held": ["H246"], "harmonic_modes_per_cm": {"start": [836, 904, 2113], "top": ["1041i", 1103, 1228], "end": [936, 1129, 2538]}, "zero_point_energy_to_add_eV": {"barrier": {"H": -0.094, "D": -0.067}, "reverse_barrier": {"H": -0.141, "D": -0.1}, "reaction_energy": {"H": 0.046, "D": 0.033}}}, "rates": {"about": "Estimates as (kT/h) exp(−barrier/kT), with any zero-point term above, and with no entropy or tunnelling. They are for atoms that already lie as at that end, so the supply of a reactant isn't in them. A barrier under 0.15 eV has none, nor has a path with no top between its ends, or an end that is held or that lies over a dip. The isotope ratio is from the harmonic partition functions of the modes above. An error of 0.1 eV is a factor of 18 at 125 °C, and of 6 at 400 °C.", "forward at 125 °C": {"log10_per_second": {"HSE06": -13.0, "HISS": -16.5, "r²SCAN": -12.5}, "spread_in_decades": 4.0, "rate_over_that_with_D_for_every_moving_H": 2.4}, "forward at 400 °C": {"log10_per_second": {"HSE06": -2.2, "HISS": -4.3, "r²SCAN": -1.9}, "spread_in_decades": 2.4, "rate_over_that_with_D_for_every_moving_H": 1.8}}, "electrons_in_HSE06": {"gap of amorphous InGaZnO₄, eV": 2.62, "start": {"iao_charges": {"H246": -0.22, "Si147": 1.55, "Ga11": 1.07, "In30": 1.32, "O178": -0.99}}, "top": {"iao_charges": {"H246": 0.12, "Si147": 1.46, "Ga11": 1.07, "In30": 1.0, "O178": -0.99}, "localised orbitals over the valence edge of amorphous InGaZnO₄": [{"eV": 0.85, "spin": "both", "filling": 1.0, "largest_shares": {"H246": 0.22, "O178": 0.17, "Si147": 0.1, "In30": 0.1}}]}, "end": {"iao_charges": {"H246": 0.28, "Si147": 1.39, "Ga11": 1.07, "In30": 0.85, "O178": -0.91}, "localised orbitals over the valence edge of amorphous InGaZnO₄": [{"eV": 1.0, "spin": "both", "filling": 1.0, "largest_shares": {"In30": 0.16, "Si147": 0.16, "H246": 0.15, "O223": 0.09}}]}}, "ends_in_HSE06": {"start": [{"atom": "H246", "bonds_angstrom": {"Si147": 1.487}}, {"atom": "Si147", "bonds_angstrom": {"H246": 1.487, "O135": 1.607, "O66": 1.635, "O223": 1.649}, "bond_angles_degrees": [105.8, 106.1, 107.5, 111.2, 112.6, 113.1]}, {"atom": "Ga11", "bonds_angstrom": {"O61": 1.807, "O178": 1.845, "O65": 1.854, "O205": 1.882}, "bond_angles_degrees": [86.9, 98.7, 103.3, 113.8, 120.7, 126.3]}, {"atom": "In30", "bonds_angstrom": {"O107": 1.971, "O127": 2.041, "O123": 2.197, "O184": 2.2, "O244": 2.474, "O202": 2.497}}, {"atom": "O178", "bonds_angstrom": {"Ga11": 1.845, "Zn41": 1.923, "In24": 2.105}, "bond_angles_degrees": [100.8, 116.0, 141.8]}], "end": [{"atom": "H246", "bonds_angstrom": {"O178": 1.006}}, {"atom": "Si147", "bonds_angstrom": {"O135": 1.607, "O66": 1.639, "O223": 1.65, "In30": 2.739}, "bond_angles_degrees": [88.3, 96.4, 108.9, 111.8, 118.4, 132.6]}, {"atom": "Ga11", "bonds_angstrom": {"O61": 1.802, "O65": 1.824, "O205": 1.846, "O178": 1.901}, "bond_angles_degrees": [96.7, 99.6, 99.8, 102.3, 118.2, 133.3]}, {"atom": "In30", "bonds_angstrom": {"O107": 1.994, "O127": 2.069, "O123": 2.292, "Si147": 2.739}, "bond_angles_degrees": [99.0, 99.2, 102.1, 103.3, 116.4, 132.6]}, {"atom": "O178", "bonds_angstrom": {"H246": 1.006, "Ga11": 1.901, "Zn49": 2.072, "Zn41": 2.237}, "bond_angles_degrees": [85.9, 86.8, 100.0, 102.7, 116.2, 153.8]}]}, "near_atoms_in_HSE06_angstrom": {"start": {"H246": [0.02, 0.45, 0.73], "O178": [-1.05, 0.5, -1.89], "Si147": [-1.32, 0.29, 1.36], "In30": [2.52, -1.64, 1.63], "Zn41": [-2.04, -0.95, -1.1], "Ga11": [0.47, 1.52, -1.64], "O223": [-1.89, -1.16, 0.82], "O66": [-2.23, 1.53, 0.81], "Zn49": [0.87, -1.52, -1.98], "O123": [3.76, -1.04, -0.09], "O135": [-1.11, 0.33, 2.95], "O202": [1.51, -2.76, -0.37], "O65": [0.42, 3.07, -0.63], "O226": [-1.0, -2.19, -2.27], "O61": [1.8, 0.29, -1.64], "O107": [1.92, 0.02, 2.5], "O194": [2.36, 2.55, 1.82], "In22": [-1.64, 3.51, 0.05], "O205": [0.12, 2.26, -3.33], "O85": [-3.9, -0.37, -1.35], "Ga14": [3.63, 0.33, -1.35], "O209": [-2.96, 2.69, -1.55], "In25": [3.49, -2.9, -1.15], "In24": [-2.09, 1.67, -3.29], "Zn53": [-5.04, -1.48, -0.11], "Zn54": [0.92, 1.25, -4.86], "O184": [3.92, -3.34, 1.46], "In32": [0.43, 4.3, -3.09], "O128": [2.46, 3.59, -3.03], "O108": [-1.22, 1.12, -5.29], "Ga9": [2.7, -4.1, -3.59], "O244": [4.69, -1.37, 2.79], "O231": [3.52, 5.39, -4.95]}, "top, those over 0.1 Å from the start": {"H246": [0.0, 0.0, 0.0], "O178": [-0.14, 0.06, -1.24], "Si147": [-1.32, 0.14, 1.37], "In30": [1.35, -0.96, 1.3], "Zn41": [-1.9, -1.01, -1.08], "Ga11": [0.72, 1.65, -1.66], "O223": [-2.06, -1.22, 0.84], "O66": [-2.03, 1.46, 0.72], "Zn49": [0.76, -1.59, -2.02], "O123": [3.0, -0.62, -0.18], "O202": [1.33, -2.88, -0.51], "O226": [-1.13, -2.2, -2.37], "O61": [2.22, 1.06, -2.49], "O107": [2.1, -0.05, 2.9], "O194": [2.32, 2.4, 1.76], "O205": [-0.11, 2.23, -3.22], "O85": [-3.68, -0.32, -1.4], "Ga14": [3.66, 0.51, -1.48], "In25": [3.45, -2.61, -0.8], "In24": [-2.21, 1.82, -3.4], "Zn53": [-4.5, -1.55, -0.02], "Zn54": [1.48, 1.22, -4.42], "O184": [3.92, -3.25, 1.29], "O128": [2.41, 3.85, -3.06], "O108": [-1.51, 1.1, -5.25], "Ga9": [2.58, -3.85, -3.32], "O244": [4.81, -1.34, 2.8], "O231": [3.74, 5.31, -5.12]}, "end, those over 0.1 Å from the start": {"H246": [-0.03, 0.01, -0.37], "O178": [-0.16, 0.09, -1.37], "Si147": [-1.29, 0.1, 1.4], "In30": [1.26, -0.89, 1.31], "Zn41": [-2.0, -1.15, -1.05], "Ga11": [0.77, 1.71, -1.71], "O223": [-2.03, -1.27, 0.86], "O66": [-2.0, 1.4, 0.7], "Zn49": [0.74, -1.64, -2.07], "O123": [2.98, -0.64, -0.19], "O202": [1.29, -2.93, -0.56], "O226": [-1.14, -2.21, -2.38], "O61": [2.24, 1.05, -2.51], "O107": [2.13, -0.07, 2.91], "O194": [2.34, 2.4, 1.77], "O205": [-0.09, 2.25, -3.25], "O85": [-3.71, -0.34, -1.39], "Ga14": [3.67, 0.49, -1.48], "In25": [3.41, -2.64, -0.79], "In24": [-2.2, 1.83, -3.38], "Zn53": [-4.62, -1.54, -0.03], "Zn54": [1.5, 1.22, -4.45], "O184": [3.91, -3.27, 1.3], "In32": [0.34, 4.35, -3.15], "O128": [2.41, 3.84, -3.04], "O108": [-1.51, 1.09, -5.24], "Ga9": [2.59, -3.85, -3.35], "O244": [4.8, -1.34, 2.82], "O231": [3.73, 5.32, -5.09]}}, "run_times": ["r²SCAN relaxation in our DFT code (245 atoms): 102 s on 16 vCPUs (AMD EPYC).", "r²SCAN single point with a search for lower states in our DFT code, 4 runs (245 atoms): 116 to 154 s each on 16 vCPUs (AMD EPYC).", "sketches of the reaction's routes from a model of springs: 5 s on 2 vCPUs (AMD EPYC).", "searches for saddles and their ends with a learned potential, and not DFT (245 atoms): 67 s on one shared H100.", "r²SCAN single point in our DFT code, 4 runs (245 atoms): 37 to 54 s each on 16 vCPUs (AMD EPYC).", "r²SCAN relaxation of a reaction's end in our DFT code, 6 runs (245 atoms): 93 to 143 s each on 16 vCPUs (AMD EPYC).", "r²SCAN elastic band in our DFT code (245 atoms): 728 s on 16 vCPUs (AMD EPYC).", "HSE06 relaxation in our DFT code (245 atoms): 22 s on one H200.", "HSE06 single point with a search for lower states in our DFT code, 4 runs (245 atoms): 35 to 40 s each on one H200.", "HSE06 relaxation of a reaction's end in our DFT code, 2 runs (245 atoms): 278 to 466 s each on 16 vCPUs (AMD EPYC).", "HSE06 elastic band in our DFT code (245 atoms): 126 s on one H100.", "HISS single point with a search for lower states in our DFT code, 3 runs (245 atoms): 51 to 61 s each on one H200.", "HISS single point with a search for lower states in our DFT code (245 atoms): 66 s on one H100.", "r²SCAN displacements of hydrogen in our DFT code, 3 runs (245 atoms): 128 to 147 s each on 16 vCPUs (AMD EPYC)."]}